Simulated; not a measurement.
{"formula": "Pd2In3", "space_group": "P-3m1", "property": "relaxed structure and ground state", "method": {"name": "PBE0", "program": "dft", "in_general": "The crystal is relaxed with density functional theory in a plane-wave PAW code, using PBE0, a hybrid functional with a quarter of exact exchange, with spin. DFT starts from a learned potential's guess (PET-MAD or PET-OMat) where that lies near the starting structure, and from the starting structure too where the guess goes far. A few collinear magnetic orders are tried wherever a moment survives, and the relaxation keeps the starting symmetry unless such an order lowers it. All this is at 0 K, for perfectly ordered crystals, without zero-point energy, spin–orbit coupling, a Hubbard U or long-range dispersion forces. Here r²SCAN relaxes each crystal first and searches its magnetic orders. PBE0 then relaxes it again on a coarser k-mesh, and its energy is corrected to the usual mesh by the change that r²SCAN shows between the two. In HSE06, where we tested it, that leaves an error of about 2 meV per atom in an insulator, and up to 20 in a metal. Where both functionals give a crystal no moments and a gap of over 0.15 eV, and r²SCAN shows that the coarser mesh displaces its structure, that is corrected in the same way."}, "notes": ["PBE0 began from r²SCAN's result, and ran on a coarser k-mesh. Its energy is corrected to the usual mesh by the change that r²SCAN shows between the two, which in a metal leaves it uncertain by 5 to 20 meV per atom."], "values": {"volume_Å3_per_atom": 20.01, "density_g_per_cm3": 9.25, "formation_energy_eV_per_atom": -0.667, "band_gap_eV": 0.0, "magnetic_order": "none"}, "structure": {"cell": {"a": 4.566, "c": 5.541}, "sites": [["Pd", "2d", "1/3", "2/3", 0.1473], ["In", "1a", 0, 0, 0], ["In", "2d", "1/3", "2/3", 0.6456]], "relaxed_in": "PBE0", "starting_structure": "a calculated one from the Materials Project", "before_relaxation": {"space_group": "P-3m1", "cell": {"a": 4.561, "c": 5.564}, "sites": [["Pd", "2d", "1/3", "2/3", 0.15], ["In", "1a", 0, 0, 0], ["In", "2d", "1/3", "2/3", 0.6449]]}}, "notes_on_the_results": {"notes": ["Relaxed Pd₂In₃: space group P-3m1, 5 atoms in the primitive cell, 20.01 Å³ per atom, 9.25 g/cm³", "Neighbours: Pd has 8 In (4 at 2.76, 1 at 2.78 and 3 at 2.87 Å) and 3 Pd at 3.10 Å. In1 has 6 Pd at 2.76 Å and 6 In at 3.29 Å. In2 has 5 Pd (1 at 2.76, 1 at 2.78 and 3 at 2.87 Å) and 6 In (3 at 3.09 and 3 at 3.29 Å).", "Formation energy: −0.667 eV per atom, from fcc Pd (space group Fm-3m, ferromagnetic in the lowest state that our search found in PBE0, unlike the real metal) and tetragonal In (space group I4/mmm).", "Magnetism: no moments. No lower state with moments came from a search in r²SCAN, or from a start with high spins in PBE0.", "r²SCAN had relaxed the crystal to 19.96 Å³ per atom.", "Band gap (PBE0): none, so it is a metal."]}, "run_times": {"this_calculation": ["r²SCAN single point, 7 runs (5 atoms): from 4 s (448 k-points, light settings) to 7 s (972 k-points) on 4 vCPUs (AMD EPYC), summing to 41 s.", "r²SCAN relaxation (5 atoms, 448 k-points, 5 steps): 7 s on 4 vCPUs (AMD EPYC).", "r²SCAN relaxation (5 atoms, 972 k-points, 4 steps): 8 s on 16 vCPUs (AMD EPYC).", "PBE0 single point, 3 runs (5 atoms, 144 k-points): from 66 s to 2.2 min (spin-polarised) on 16 vCPUs (AMD EPYC), summing to 4.4 min.", "PBE0 relaxation (5 atoms, 144 k-points, 4 steps): 2.1 min on 16 vCPUs (AMD EPYC).", "Together these used 1.8 vCPU-hours."]}}